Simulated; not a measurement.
{"formula": "CuN4H12I4", "space_group": "C2/m", "property": "band gap and magnetic moments under pressure", "method": {"name": "r²SCAN+rVV10, from cells of slightly less and more volume with the shape and atoms relaxed, at 0 K", "program": "dft", "known_error": "In our tests of r²SCAN on nine mostly stiff crystals without moments, the gap's dE/d ln V was on average 1.0 eV from the measured one and its dE/dP 7 meV per GPa, though a soft crystal's error per GPa can be many times that, and those tests say nothing of a magnet's slopes."}, "notes": ["Its molecules, chains or layers are only weakly bound to one another, so the modulus, and any slope per GPa, is rough.", "The slopes leave out spin–orbit coupling, which can change them.", "The remaining notes are on the crystal's structure and ground state.", "r²SCAN binds monovalent Cu in halides too weakly against divalent Cu and the metal, by 0.3 to 0.5 eV for each Cu atom in our tests against measurement. So it makes the real CuCl, CuBr and CuI unstable, and halides with less Cu too stable.", "Without a U, the gap in r²SCAN+rVV10 of a compound with moments on an open d shell can be several times too narrow.", "With spin–orbit coupling a gap in r²SCAN+rVV10 is usually too narrow, so it needn't be nearer the real one than the gap without.", "r²SCAN+rVV10 can choose the wrong magnetic order, or give one to a crystal that really has none."], "caution": "Some of these results are doubtful; see the notes after them.", "values": {"gap_slope_with_pressure_meV_per_GPa": null, "gap_slope_with_log_volume_eV": null, "least_direct_gap_slope_with_log_volume_eV": 1.82, "log_moment_slope_with_log_volume": 0.01, "hydrostatic_bulk_modulus_GPa": 15.2}, "structure": {"cell": {"a": 11.81, "b": 8.773, "c": 6.522, "beta": 111.86}, "sites": [["Cu", "2a", 0, 0, 0], ["N", "8j", 0.093, 0.1657, 0.2115], ["H", "8j", 0.036, 0.2513, 0.2187], ["H", "8j", 0.1358, 0.1285, 0.3701], ["H", "8j", 0.1584, 0.2149, 0.166], ["I", "4i", 0.1992, 0, 0.7814], ["I", "4i", 0.4077, 0, 0.2825]], "relaxed_in": "r²SCAN+rVV10", "starting_structure": "a calculated one from the Materials Project"}, "ground_state": {"method": "r²SCAN+rVV10", "program": "dft", "energy_above_hull_meV_per_atom": 53, "band_gap_eV": 1.69, "band_gap_with_spin_orbit_eV": 1.57, "magnetic_order": "ferromagnetic", "kind_of_order_is_decided_in_this_method": false}, "notes_on_the_results": {"notes": ["With 2% less and more volume (steps of 0.02 in ln V), and the shape and atoms relaxed, in the same magnetic order, the pressure changes by +0.32 and −0.29 GPa, which is a bulk modulus of 15.2 GPa. Each 1% of volume changes a by 0.35%, b by 0.40% and c by 0.28%, and the angles too.", "The r²SCAN+rVV10 gap changes by −31 meV when squeezed and by 0 meV when stretched. Those make no single slope, as the bottom of the conduction bands moves to another k-point when stretched. The squeezed side alone gives a dE/d ln V of 1.54 eV and the stretched side −0.02, and neither counts as a result.", "The least direct gap changes by −38 meV when squeezed and by +35 meV when stretched, so its dE/d ln V is 1.82 eV and its dE/dP is −119.2 meV per GPa.", "The integral of the spin density's size, which is 0.05 μB per atom, changes by −0.03% when squeezed and by +0.02% when stretched, so d ln m/d ln V is 0.01. The net moment doesn't change.", "Its elastic constants didn't settle whether the structure is mechanically stable, and these results are for it with its symmetry kept.", "The remaining notes are on the crystal's structure and ground state.", "The magnetic order is undecided, since the lowest states are too close to rank with confidence.", "The gap depends on the order: in r²SCAN+rVV10 and on the same k-points, another state, with opposed spins and no net moment, has a gap that is 0.06 eV wider."]}, "run_times": {"this_property": ["r²SCAN+rVV10 relaxation in a fixed cell, 9 runs (21 atoms, 147 k-points, spin-polarised): from 16 s (1 step) to 40 s (5 steps) on 16 vCPUs (AMD EPYC), summing to 4.9 min.", "r²SCAN+rVV10 single point with band energies, 3 runs (21 atoms, 147 k-points, spin-polarised): from 19 s (bands at 50 k-points) to 23 s (bands at 61 k-points) on 16 vCPUs (AMD EPYC), summing to 65 s.", "Together these used 96 vCPU-minutes."]}}